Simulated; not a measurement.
{"material": "AlN with Mg on 8.33% of the cation sites and Ta on 4.17% of the cation sites, stress-free", "wanted": "its permittivity, stiffness and piezoelectric constants", "series": ["AlN with 4 Mg on cation sites and 2 X on cation sites, in a cell of 48 formula units, stress-free: the element X changes", "AlN with 2n Mg on cation sites and n Ta on cation sites, in a cell of 48 formula units, stress-free: the number n changes", "AlN with 4 X on cation sites and 2 Ta on cation sites, in a cell of 48 formula units, stress-free: the element X changes"], "method": "Plane-wave PAW DFT in our DFT code, at 0 K, in a neutral periodic cell of 48 formula units, Al42Mg4Ta2N48, with a smooth cutoff centred at 570 eV (510 in HSE06). Structures were searched with the learned potential PET-MAD, and relaxed on the forces of r²SCAN+rVV10. The cations are in one fixed quasi-random arrangement. The cell's a and c are relaxed, and it keeps its hexagonal shape. Values in r²SCAN, PBEsol, LDA and HSE06 are each relaxed again in that functional, on its own lattice. Gaps are between the last filled and the first empty level on four k-points that include Γ, after a search for lower electronic states. Optical permittivities and Born charges are by perturbation theory, on k-points that our DFT code refines. The ions' harmonic response, the stiffness and the Berry phases are by finite differences on the k-point (¼, ¼, ¼), and in HSE06 on those four points.", "definitions": "Permittivities are relative and at fixed strain, stiffnesses are at fixed field, and piezoelectric constants are the proper ones. All are those of one domain, with no part from moving walls, hopping defects or a change of phase. Axis 3 is c, from a cation to the anion that it bonds along c, and the tensors are averaged about it. d33f = e33/C33 and e31f = e31 − e33·C13/C33 are a clamped film's, kt² = e33²/(e33² + ε₀·ε33·C33), and the sound speed is the longitudinal one at open circuit. The effective polar frequency is that at which one vibration with all the Born charges' strength would give the ions' part of the permittivity. The shifts are means along axis 3, for a field or a strain along it, and linearity is tested only there. Coordinations are Hoppe's effective ones.", "known_errors": ["Mean errors of r²SCAN+rVV10 against measurements at room temperature, with marks that were set beforehand: undoped wurtzites' stiffness, 5% on 15 values (mark 10%); undoped wurtzites' piezoelectric constants, 17% on 6 values (mark 20%); undoped wurtzites' static permittivity, 8% on 5 values (mark 15%); AlScN's stiffness, 5% on 14 values (mark 10%) and 8% on 6 changes with doping (mark 50%); AlScN's piezoelectric constants e, 10% on 11 values (mark 20%) and 22% on 2 changes with doping (mark 50%); AlScN's piezoelectric constants d, 13% on 7 values (mark 30%); d33 in wurtzite alloys other than AlScN, 57% on 4 values (mark 30%), which misses; their gain in d33, 37% on 6 changes with doping (mark 50%); AlN alloys' coupling, 36% on 7 values (mark 30%) and 65% on 2 changes with doping (mark 50%), which misses; AlN alloys' sound speed, 6% on 5 values (mark 7%) and 20% on 3 changes with doping (mark 50%); AlN alloys' static permittivity, 19% on 8 values (mark 20%); wurtzites' optical permittivity, 12% on 11 values (mark 10%) and 37% on 5 changes with doping (mark 50%), which misses.", "For AlN and its alloys alone, the sizes were off by these amounts: static permittivity −35 to +15% (9 values); constants e −13 to +24% (14 values); constants d −22 to +28% (9 values); coupling −4 to +94% (7 values); stiffness −16 to +14% (19 values); optical permittivity −6 to −3% (3 values).", "Most alloys' measured values are films' or resonators', and laboratories differ by up to about half, so that error may not all be the method's. Strained films, GaN's piezoelectric constants and hosts other than AlN, GaN and ZnO weren't checked against measurements.", "Against denser k-meshes, in three alloys, the semilocal permittivities, stiffnesses and e33 moved by 0.2% at most, and the shears' e by under 2%.", "In 8 polar cells VASP, along our DFT code's patterns of shifts, differed on average by 12.6% in the ions' part of ε33, 1.2% in e33 and 0.3% in C33.", "In 12 nitride alloys, the standard deviation between two or three quasi-random arrangements was 0 to 8% in e33, 1 to 12% in d33f and 0 to 5% in ε33."], "phases": {"wurtzite": {"static_permittivity_33": {"r²SCAN+rVV10": 9.8, "r²SCAN": 9.81, "PBEsol": 10.51, "LDA": 10.26, "HSE06": 9.8}, "static_permittivity_11": {"r²SCAN+rVV10": 8.12, "r²SCAN": 8.14, "PBEsol": 8.66, "LDA": 8.46, "HSE06": 8.08}, "optical_permittivity_33": {"r²SCAN+rVV10": 4.6, "r²SCAN": 4.58, "PBEsol": 5.02, "LDA": 4.93, "HSE06": 4.48}, "optical_permittivity_11": {"r²SCAN+rVV10": 4.38, "r²SCAN": 4.36, "PBEsol": 4.76, "LDA": 4.67, "HSE06": 4.28}, "e33_C_per_m2": {"r²SCAN+rVV10": 1.71, "r²SCAN": 1.65, "PBEsol": 1.78, "LDA": 1.87, "HSE06": 1.73}, "e31_C_per_m2": {"r²SCAN+rVV10": -0.6, "r²SCAN": -0.58, "PBEsol": -0.63, "LDA": -0.66, "HSE06": -0.6}, "e15_C_per_m2": {"r²SCAN+rVV10": -0.3, "r²SCAN": -0.28, "PBEsol": -0.32, "LDA": -0.34, "HSE06": -0.3}, "d33_pm_per_V": {"r²SCAN+rVV10": 7.2, "r²SCAN": 6.8, "PBEsol": 8.4, "LDA": 8.5, "HSE06": 7.3}, "d31_pm_per_V": {"r²SCAN+rVV10": -2.8, "r²SCAN": -2.6, "PBEsol": -3.3, "LDA": -3.3, "HSE06": -2.8}, "d15_pm_per_V": {"r²SCAN+rVV10": -2.6, "r²SCAN": -2.5, "PBEsol": -3.1, "LDA": -3.2, "HSE06": -2.6}, "d33f_pm_per_V": {"r²SCAN+rVV10": 5.23, "r²SCAN": 5.05, "PBEsol": 5.96, "LDA": 5.99, "HSE06": 5.35}, "e31f_C_per_m2": {"r²SCAN+rVV10": -1.19, "r²SCAN": -1.13, "PBEsol": -1.3, "LDA": -1.37, "HSE06": -1.21}, "thickness_coupling_kt2_percent": {"r²SCAN+rVV10": 9.3, "r²SCAN": 8.8, "PBEsol": 10.2, "LDA": 11.0, "HSE06": 9.6}, "C33_GPa": {"r²SCAN+rVV10": 327, "r²SCAN": 327, "PBEsol": 299, "LDA": 312, "HSE06": 323}, "C11_GPa": {"r²SCAN+rVV10": 371, "r²SCAN": 370, "PBEsol": 344, "LDA": 361, "HSE06": 370}, "C12_GPa": {"r²SCAN+rVV10": 137, "r²SCAN": 134, "PBEsol": 133, "LDA": 141, "HSE06": 137}, "C13_GPa": {"r²SCAN+rVV10": 113, "r²SCAN": 110, "PBEsol": 112, "LDA": 118, "HSE06": 114}, "C44_GPa": {"r²SCAN+rVV10": 113, "r²SCAN": 113, "PBEsol": 103, "LDA": 107, "HSE06": 114}, "sound_speed_along_c_km_per_s": {"r²SCAN+rVV10": 9.91, "r²SCAN": 9.91, "PBEsol": 9.57, "LDA": 9.69, "HSE06": 9.88}, "gap_eV": {"r²SCAN+rVV10": 3.35, "r²SCAN": 3.37, "PBEsol": 2.91, "LDA": 2.9, "HSE06": 4.28}, "lattice_constants_A": {"r²SCAN+rVV10": [3.141, 4.999], "r²SCAN": [3.145, 5.007], "PBEsol": [3.151, 5.008], "LDA": [3.126, 4.966], "HSE06": [3.143, 4.995]}, "what_explains_them_in_r²SCAN+rVV10": {"c_over_a": 1.591, "mean_u": 0.3831, "least_and_most_buckling_of_a_column_A": [0.5, 0.62], "volume_per_cation_site_A3": 21.36, "density_g_per_cm3": 3.668, "by_element": {"Al": {"coordination": 4.0, "bond_A": 1.892, "bader_charge_e": 2.5, "born_charge_11_33_e": [2.56, 2.71], "shift_against_N_pm_per_MV_per_cm": 0.22, "shift_against_N_pm_per_percent_of_strain": 0.92}, "Mg": {"coordination": 4.0, "bond_A": 2.038, "bader_charge_e": 1.7, "born_charge_11_33_e": [1.85, 1.97], "shift_against_N_pm_per_MV_per_cm": 0.26, "shift_against_N_pm_per_percent_of_strain": 1.63}, "Ta": {"coordination": 3.9, "bond_A": 1.936, "bader_charge_e": 2.51, "born_charge_11_33_e": [3.58, 4.19], "shift_against_N_pm_per_MV_per_cm": 0.3, "shift_against_N_pm_per_percent_of_strain": 2.36}, "N": {"coordination": 3.9, "bond_A": 1.903, "bader_charge_e": -2.43, "born_charge_11_33_e": [-2.54, -2.71]}}, "largest_shear_stress_that_the_held_shape_leaves_GPa": 0.4, "effective_polar_frequency_11_33_per_cm": [656, 591], "ions'_part_of_the_permittivity_33": {"linear": 5.2, "between fields of ±1 MV/cm": 5.2}, "with_the_ions_clamped": {"e33_C_per_m2": -0.45, "C33_GPa": 446}, "ions'_part_of_e33_C_per_m2": {"linear": 2.16, "between strains of ±0.5%": 2.16}}}}, "changes": {"from": "AlN, stress-free", "the wurtzite phase's static permittivity along c": {"r²SCAN+rVV10": 0.65, "r²SCAN": 0.64, "PBEsol": 0.72, "LDA": 0.73, "HSE06": 0.65, "methods_agree_on_the_sign": "yes"}, "the wurtzite phase's e33, in C/m²": {"r²SCAN+rVV10": 0.2, "r²SCAN": 0.19, "PBEsol": 0.19, "LDA": 0.23, "HSE06": 0.2, "methods_agree_on_the_sign": "yes"}, "the wurtzite phase's d33 with its plane clamped, in pm/V": {"r²SCAN+rVV10": 1.31, "r²SCAN": 1.24, "PBEsol": 1.48, "LDA": 1.56, "HSE06": 1.33, "methods_agree_on_the_sign": "yes"}, "the wurtzite phase's thickness coupling kt², in %": {"r²SCAN+rVV10": 2.5, "r²SCAN": 2.4, "PBEsol": 2.6, "LDA": 3.1, "HSE06": 2.5, "methods_agree_on_the_sign": "yes"}, "the wurtzite phase's C33, in GPa": {"r²SCAN+rVV10": -57, "r²SCAN": -57, "PBEsol": -55, "LDA": -59, "HSE06": -58, "methods_agree_on_the_sign": "yes"}}, "r²SCAN+rVV10_structure_of_the_wurtzite_phase": {"cell_A": [[9.424, 0.0, 0.0], [0.0, 10.882, 0.0], [0.0, 0.0, 9.998]], "fractional_positions": {"Al": "0.9998 0.0023 0.0005; 0.1660 0.2490 0.9999; 0.9997 0.1659 0.2499; 0.1624 0.4152 0.2518; 0.9995 0.0009 0.4993; 0.1654 0.2507 0.4975; 0.9995 0.1673 0.7490; 0.1609 0.4119 0.7524; 0.0008 0.4994 0.0007; 0.1614 0.7531 0.0042; 0.0075 0.6639 0.2517; 0.1660 0.9188 0.2518; 0.9979 0.4965 0.5021; 0.1621 0.7542 0.4931; 0.9948 0.6637 0.7503; 0.1639 0.9232 0.7529; 0.3324 0.0019 0.9991; 0.5002 0.2490 0.0009; 0.3317 0.1692 0.2507; 0.4980 0.4102 0.2533; 0.5010 0.2471 0.4984; 0.3339 0.1644 0.7496; 0.3331 0.4934 0.0070; 0.5013 0.7541 0.9977; 0.3271 0.6660 0.2557; 0.4989 0.9241 0.2525; 0.5000 0.7563 0.4969; 0.5017 0.9245 0.7519; 0.6678 0.0017 0.0001; 0.8331 0.2472 0.9997; 0.6684 0.1649 0.2500; 0.6691 0.0003 0.4999; 0.8334 0.2494 0.5007; 0.6659 0.1654 0.7485; 0.8337 0.4156 0.7487; 0.6654 0.4965 0.9938; 0.8373 0.7529 0.9942; 0.8362 0.9237 0.2518; 0.6705 0.4922 0.5067; 0.8390 0.7531 0.5027; 0.6743 0.6662 0.7518; 0.8346 0.9192 0.7503", "Mg": "0.3325 0.0025 0.4985; 0.5022 0.4102 0.7489; 0.3322 0.4954 0.4902; 0.8393 0.4106 0.2511", "Ta": "0.3312 0.6689 0.7450; 0.6672 0.6680 0.2463", "N": "0.0015 0.9994 0.1894; 0.1649 0.2498 0.1886; 0.9985 0.1648 0.4411; 0.1518 0.4118 0.4375; 0.9989 0.0009 0.6912; 0.1662 0.2487 0.6911; 0.0008 0.1661 0.9388; 0.1667 0.4160 0.9422; 0.0101 0.5072 0.1856; 0.1679 0.7517 0.1917; 0.9983 0.6650 0.4420; 0.1538 0.9136 0.4373; 0.0007 0.5001 0.6948; 0.1578 0.7537 0.6899; 0.0005 0.6677 0.9395; 0.1648 0.9159 0.9433; 0.3325 0.0008 0.1912; 0.5014 0.2467 0.1906; 0.3320 0.1790 0.4356; 0.5146 0.4113 0.4394; 0.3319 0.9963 0.7046; 0.4997 0.2354 0.6862; 0.3328 0.1673 0.9422; 0.4985 0.4161 0.9538; 0.3332 0.5004 0.1982; 0.4934 0.7526 0.1891; 0.3336 0.6798 0.4441; 0.5135 0.9136 0.4369; 0.3203 0.5041 0.6986; 0.5086 0.7528 0.6905; 0.3323 0.6673 0.9431; 0.5011 0.9168 0.9426; 0.6670 0.9968 0.1895; 0.8334 0.2361 0.1857; 0.6695 0.1636 0.4400; 0.8338 0.4153 0.4542; 0.6695 0.9981 0.6914; 0.8329 0.2487 0.6930; 0.6657 0.1656 0.9394; 0.8337 0.4160 0.9422; 0.6576 0.5037 0.1864; 0.8404 0.7531 0.1885; 0.6686 0.6658 0.4413; 0.8340 0.9157 0.4410; 0.6763 0.5075 0.6933; 0.8349 0.7526 0.6923; 0.6674 0.6688 0.9455; 0.8341 0.9176 0.9410"}}, "run_times": ["one phase's search with PET-MAD, and its r²SCAN+rVV10 relaxations in our DFT code, 2 runs (96 atoms): 184 to 232 s each on 8 vCPUs (AMD EPYC).", "r²SCAN+rVV10 relaxations and responses to fields and strains, for 1 phase, in our DFT code (96 atoms): 916 s on 16 vCPUs (AMD EPYC).", "the phases relaxed again in r²SCAN, in our DFT code, with steps from PET-MAD (96 atoms): 54 s on 8 vCPUs (AMD EPYC).", "r²SCAN relaxations and responses to fields and strains, for 1 phase, in our DFT code (96 atoms): 610 s on 16 vCPUs (AMD EPYC).", "the phases relaxed again in PBEsol, in our DFT code, with steps from PET-MAD (96 atoms): 22 s on 8 vCPUs (AMD EPYC).", "PBEsol relaxations and responses to fields and strains, for 1 phase, in our DFT code (96 atoms): 353 s on 16 vCPUs (AMD EPYC).", "the phases relaxed again in LDA, in our DFT code, with steps from PET-MAD (96 atoms): 66 s on 8 vCPUs (AMD EPYC).", "LDA relaxations and responses to fields and strains, for 1 phase, in our DFT code (96 atoms): 220 s on 16 vCPUs (AMD EPYC).", "HSE06 relaxations and responses to fields and strains, for 1 phase, in our DFT code (96 atoms): 111 s on one H200."]}